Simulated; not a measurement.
{"reaction": "[SnCl₄(H₂O)₂] + Cl⁻ ⇌ [SnCl₅(H₂O)]⁻ + H₂O", "what": "Binding of Cl⁻, to give Sn(IV) with 5 × chloride, at a net charge of −1", "ligand": {"name": "chloride", "as_a_neutral_molecule": "HCl", "SMILES_without_its_movable_protons,_and_with_its_donors_numbered": "[Cl-:1]"}, "about": "An equilibrium in water at 25 °C and infinite dilution, of the sort that decides what wet etches, cleans and polishes dissolve and keep in solution. A complex here has one central atom, and is given in its lowest form found, with whatever number of bound waters that has. Ions and ligands are crossed to fill series, so many of these species would really precipitate, polymerise or react further, or form too slowly to be seen, and none of that is considered.", "series": ["Binding of Cl⁻, to give M(IV) with 5 × chloride, at a net charge of −1", "Binding of L, with a charge of −1, to give Sn(IV) with 5 × L, at a net charge of −1", "Binding of Cl⁻, to give Sn(IV) with n × chloride, at a net charge of +4 − n"], "method": {"solvent": "There are two models of the water, both inside a continuum. The fuller one gives each solute 12 explicit outer waters, beyond any that are bound to its centre. The other has no outer waters. The continuum has no hydrogen bonds, and hydrates small or highly charged ions too weakly, so without outer waters a reaction that neutralises charge is often too favourable by many powers of ten.", "structures": "The learned potential OrbMol-v2, with a cheap continuum and corrections from DFT, searched the number of bound waters, the donors, the protons' places, the shape and the conformation. The lowest forms were then relaxed in B3LYP-D4 by PySCF, in C-PCM water with SMD's radii, with def2-SVP on H to F, def2-TZVP on heavier atoms (less the main groups' f functions), and diffuse functions on N, chalcogens and halogens. They were ranked by their free energy in ωB97M-V, the main method, less 8 kJ/mol for each bound water, which is our estimate of its gain from outer waters. The lowest was given outer waters, as were any close second and any likely form with one or two more bound waters, which may last only among outer ones. The lowest of those was then taken, by that method and the potential's vibrations, or by DFT's own where those were in doubt. It's used in every method. The model with no outer waters uses the form from which that cluster was begun, which needn't be its own lowest. Except under its clusters, a species is described below as it is with no outer waters.", "outer_waters": "The learned potential searched about 250 arrangements of the outer waters on that form, and B3LYP-D4 relaxed the whole of the likeliest cluster in which the solute keeps its protons and ligands. Its vibrations are from one-sided differences of DFT's forces, less the potential's estimate of their anharmonic error. A solute X has the chemical potential of X(H₂O)₁₂, less that of (H₂O)₁₂ at a twelfth of the liquid's concentration. One minimum so stands for the liquid's many arrangements. Bound waters may come off as it relaxes, which leaves more than 12 outer ones, and those further ones are subtracted at water's own chemical potential. The solute's conformation isn't searched again among the waters, so it may keep an inner hydrogen bond that they would really open. A free ligand, or an ion with only water's ligands, usually has the mean of two or three independent searches. Any CCSD(T) value with outer waters is ωB97M-V's, plus what CCSD(T) changes in the reaction without them, in which each proton is for this counted as H₃O⁺ less H₂O. There is none if a species has another form among the waters.", "free_energies": "All methods share the terms for nuclear motion: a rigid rotor with B3LYP-D4's unscaled harmonic vibrations, from differences of its forces, with Grimme's free-rotor entropy for modes under about 100 cm⁻¹. Small imaginary wavenumbers, which waters' nearly free turns often give, count as real. The terms include the spin's multiplicity and the symmetry number, which for a complex and its clusters is that of its donors on the nearest ideal polyhedron, halved if it's chiral and its ligand isn't. A linear complex has the whole molecule's, if that is larger. Other forms, conformers and orbital degeneracy aren't counted. Solutes are at 1 mol/L, and water is the pure liquid.", "energies": "Final energies are single points by PySCF, in the def2-TZVPD basis with density fitting, in SMD's continuum of water at 25 °C, with SMD18's radii for Br and I and at least 2 Å for each metal. Elements past Kr have def2's scalar-relativistic core potentials, and there is no other relativity, no spin–orbit coupling and no counterpoise correction. The second continuum is C-PCM, with 1.2 times the van der Waals radii (1.32 Å for H, and at least 2.4 Å for metals) and no surface tensions. The values in a vacuum are on the same structures. There most ions with two or more negative charges don't bind their last electrons, which only the basis holds in. CCSD(T) is a composite estimate of its basis limit in a vacuum, with ωB97M-V's solvation energy added: Hartree–Fock in quadruple zeta, MP2's correlation extrapolated from triple and quadruple zeta (both by PySCF), and Psi4's DLPNO-CCSD(T) less its local MP2 in triple zeta, with its normal cut-offs, but for a tight one on pairs and looser ones on triples. The bases are jun-cc-pV(n+d)Z for H, B to F and Al to Cl, cc-pwCVnZ for the d block, and aug-cc-pwCVnZ less its highest diffuse shell for the heavier p block, with core potentials from Cu on. The d block's outer cores and the heavier p block's d shells are correlated, and other cores are frozen. On 14 small reactions of ours, the local approximation was 0.014 eV (0.6% of their mean size) from canonical CCSD(T) on average, and at most 0.04 eV (3%), and bound every complex a little too weakly.", "water": "With outer waters, a water molecule's chemical potential is the step from (H₂O)₁₂ to (H₂O)₁₃, by the means of about 16 searches of each. Without them, it's that of one molecule in the continuum, at 55.34 mol/L.", "properties": "Charges, spins and Wiberg's bond orders are of ωB97M-V's orbitals in SMD, in intrinsic atomic orbitals that are built on the free atoms' Hartree–Fock orbitals. The frontier levels are that calculation's too, where the lowest empty one is often a diffuse state, and the dipole is about the centre of mass.", "tests": "Of 464 species that were searched again with twice the starts, 13 came out over 14 kJ/mol lower with outer waters, which is 2.5 powers of ten in a constant, and 13 as much higher. The largest fall was 25 kJ/mol. Of 925 searches of outer waters on ions that had several, 1 ended over 25 kJ/mol above their middle one, or the lower of two. Such a stray is left out, but wouldn't be noticed in a complex with a ligand, which nearly always has only one. In 189 reactions with no outer waters, ωB97M-V/def2-QZVPPD was 2.9 kJ/mol from the main method on average (4.2% of their free energies' mean size). In 189 reactions with no outer waters, ωB97M-V by Psi4 was 0.9 kJ/mol from the main method on average (1.3% of their free energies' mean size).", "runs": "The runs below include those on rival forms, whose warnings needn't apply to the forms that are used."}, "results": [{"model": "with 12 outer waters", "equation": "[SnCl₄(H₂O)₂] + Cl⁻ ⇌ [SnCl₅(H₂O)]⁻ + H₂O", "known_error": "Against 553 binding constants that were measured, or follow from measured constants, ωB97M-V's values with 12 outer waters were 2.5 powers of ten off on average (50% of their mean size), with a mean error of +1.8. The other methods' average misses were: PBE0-D3(BJ) 3.3, r²SCAN-D4 2.9, CCSD(T) 2.5 (on 131). Between like-charged cases that differ only in the ion or the ligand, the 2741 changes were off by 67% of their measured mean size, and 92% of the 1754 of a power of ten or more had the right sign. Within one oxidation state, the 2708 changes were off by 67% of their measured mean size, and 92% of the 1736 of a power of ten or more had the right sign. The check of ωB97M-V, whose marks were 2 powers of ten, 50% and 85%, was missed. For the 270 with a ligand that we class, like this one, as binding by one donor, the mean error was +0.3, with a standard deviation of 1.9. For the 16 with this case's charges, the mean error was −0.1, with a standard deviation of 2.0. For the 4 with this ion, the mean error was −1.0. For the 39 with this ligand, the mean error was −1.0, with a standard deviation of 2.0.", "scatter": "Independent searches of one solute's outer waters scatter by about 6 kJ/mol, which here is a standard deviation of about 1.5 in the value.", "log₁₀ K of binding": {"ωB97M-V": -3.7, "PBE0-D3(BJ)": -4.0, "r²SCAN-D4": -5.1, "CCSD(T)": -2.7}, "agreement": "The 4 methods agree in sign, and span 2.4, or 65% of ωB97M-V's value. They share the structures and the model of the water, whose errors aren't in that spread."}, {"model": "with no outer waters", "equation": "[SnCl₄(H₂O)₂] + Cl⁻ ⇌ [SnCl₅(H₂O)]⁻ + H₂O", "known_error": "Against 553 binding constants that were measured, or follow from measured constants, ωB97M-V's values with no outer waters were 9.3 powers of ten off on average (185% of their mean size), with a mean error of +9.3. The other methods' average misses were: PBE0-D3(BJ) 10.0, r²SCAN-D4 10.1, LC-ωPBE-D3(BJ) 10.4, CCSD(T) 9.1 (on 188). Between like-charged cases that differ only in the ion or the ligand, the 2741 changes were off by 121% of their measured mean size, and 93% of the 1754 of a power of ten or more had the right sign. Within one oxidation state, the 2708 changes were off by 120% of their measured mean size, and 93% of the 1736 of a power of ten or more had the right sign. The check of ωB97M-V, whose marks were 2 powers of ten, 50% and 85%, was missed. For the 270 with a ligand that we class, like this one, as binding by one donor, the mean error was +6.9, with a standard deviation of 5.1. For the 16 with this case's charges, the mean error was +8.7, with a standard deviation of 4.2. For the 4 with this ion, the mean error was +12.3. For the 39 with this ligand, the mean error was +8.3, with a standard deviation of 4.2.", "log₁₀ K of binding": {"ωB97M-V": 10.3, "PBE0-D3(BJ)": 11.2, "r²SCAN-D4": 10.8, "LC-ωPBE-D3(BJ)": 10.6, "CCSD(T)": 11.3}, "agreement": "The 5 methods agree in sign, and span 1.0, or 10% of ωB97M-V's value. They share the structures and the model of the water, whose errors aren't in that spread.", "in_another_continuum": {"ωB97M-V in C-PCM": 8.9}}], "free_energy's_parts_kJ_per_mol": {"ωB97M-V energy in a vacuum": -183.9, "ωB97M-V SMD solvation": 133.3, "B3LYP-D4 nuclear motion, with spin and symmetry": -8.4, "total with no outer waters": -59.1, "ωB97M-V change to the model with outer waters": 80.0, "total with 12 outer waters": 20.9}, "species": [{"species": "[SnCl₄(H₂O)₂]", "spin": "singlet", "coordination_number": 6, "shape": "octahedral", "opposite_each_other": ["Cl and Cl", "Cl and H₂O", "Cl and H₂O"], "bonds_to_the_centre": [{"donor": "Cl", "B3LYP-D4_lengths_Å": [2.405, 2.409, 2.41, 2.414], "ωB97M-V_bond_orders": [0.69, 0.68, 0.69, 0.68]}, {"donor": "H₂O", "B3LYP-D4_lengths_Å": [2.272, 2.273], "ωB97M-V_bond_orders": [0.28, 0.28]}], "ωB97M-V_charges_e": {"Sn": 1.45, "Cl, on average": -0.46, "H₂O, on average": 0.2}, "most_positive_proton": {"on": "O", "ωB97M-V_charge_e": 0.449, "B3LYP-D4_bond_length_Å": 0.975}, "ωB97M-V_levels_eV": {"highest filled": -10.76, "lowest empty": -0.866}, "ωB97M-V_dipole_D": 12.02, "ωB97M-V_SMD_solvation_energy_kJ_per_mol": -114.5, "CCSD_T1_diagnostic": 0.0115, "B3LYP-D4_zero_point_energy_kJ_per_mol": 144.0, "symmetry_number": 2, "searched": {"relaxations by the learned potential": 352, "constitutions ranked by DFT": 11, "forms that DFT began to relax": 9}, "its_clusters_with_outer_waters": [{"hydrogen_bonds_given_to_the_outer_waters": 4, "hydrogen_bonds_taken_from_them": 1, "ωB97M-V_charge_on_them_e": 0.41, "B3LYP-D4_bonds_to_the_centre_Å": {"Cl": [2.436, 2.438, 2.44, 2.442], "H₂O": [2.16, 2.18]}, "ωB97M-V_chemical_potential_less_that_with_no_outer_waters_kJ_per_mol": -33.2}]}, {"species": "Cl⁻", "spin": "singlet", "ωB97M-V_most_negative_donor's_charge_e": -1.0, "ωB97M-V_levels_eV": {"highest filled": -8.9, "lowest empty": 2.17}, "ωB97M-V_dipole_D": 0.0, "ωB97M-V_SMD_solvation_energy_kJ_per_mol": -269.7, "CCSD_T1_diagnostic": 0.0066, "B3LYP-D4_zero_point_energy_kJ_per_mol": 0.0, "symmetry_number": 1, "its_clusters_with_outer_waters": [{"hydrogen_bonds_given_to_the_outer_waters": 0, "hydrogen_bonds_taken_from_them": 4, "ωB97M-V_charge_on_them_e": -0.25, "ωB97M-V_chemical_potential_less_that_with_no_outer_waters_kJ_per_mol": -32.2}, {"hydrogen_bonds_given_to_the_outer_waters": 0, "hydrogen_bonds_taken_from_them": 4, "ωB97M-V_charge_on_them_e": -0.27, "ωB97M-V_chemical_potential_less_that_with_no_outer_waters_kJ_per_mol": -30.5}, {"hydrogen_bonds_given_to_the_outer_waters": 0, "hydrogen_bonds_taken_from_them": 4, "ωB97M-V_charge_on_them_e": -0.26, "ωB97M-V_chemical_potential_less_that_with_no_outer_waters_kJ_per_mol": -31.9}]}, {"species": "[SnCl₅(H₂O)]⁻", "spin": "singlet", "coordination_number": 6, "shape": "octahedral", "opposite_each_other": ["Cl and Cl", "Cl and Cl", "Cl and H₂O"], "bonds_to_the_centre": [{"donor": "Cl", "B3LYP-D4_lengths_Å": [2.434, 2.45, 2.451, 2.454, 2.457], "ωB97M-V_bond_orders": [0.65, 0.62, 0.63, 0.62, 0.62]}, {"donor": "H₂O", "B3LYP-D4_lengths_Å": [2.328], "ωB97M-V_bond_orders": [0.25]}], "ωB97M-V_charges_e": {"Sn": 1.34, "Cl, on average": -0.5, "H₂O": 0.17}, "most_positive_proton": {"on": "O", "ωB97M-V_charge_e": 0.44, "B3LYP-D4_bond_length_Å": 0.974}, "ωB97M-V_levels_eV": {"highest filled": -10.043, "lowest empty": -0.713}, "ωB97M-V_dipole_D": 7.52, "ωB97M-V_SMD_solvation_energy_kJ_per_mol": -220.1, "CCSD_T1_diagnostic": 0.0114, "B3LYP-D4_zero_point_energy_kJ_per_mol": 78.2, "symmetry_number": 4, "searched": {"relaxations by the learned potential": 352, "constitutions ranked by DFT": 6, "forms that DFT began to relax": 5}, "other_forms": [{"form": "[SnCl₅]⁻", "spin": "singlet", "shape": "trigonal bipyramidal", "donors": {"Cl": 5}, "free_energy_above_it_with_no_outer_waters_kJ_per_mol": {"ωB97M-V": 19.0, "PBE0-D3(BJ)": 12.9, "r²SCAN-D4": 20.2, "LC-ωPBE-D3(BJ)": 16.2}}], "B3LYP-D4_harmonic_wavenumbers_cm⁻¹": "14i 82 100 107 137 139 142 149 155 164 226 237 288 294 297 298 521 648 1577 3710 3787", "B3LYP-D4_atoms_Å": "Sn 0.000 0.000 0.000; Cl -0.413 -0.068 -2.421; Cl -2.418 -0.070 0.390; Cl 2.370 -0.483 -0.414; Cl 0.228 2.422 0.081; Cl 0.384 -0.309 2.401; O -0.208 -2.318 -0.060; H 0.554 -2.772 -0.464; H -0.993 -2.653 -0.529", "its_clusters_with_outer_waters": [{"hydrogen_bonds_given_to_the_outer_waters": 2, "hydrogen_bonds_taken_from_them": 4, "ωB97M-V_charge_on_them_e": 0.05, "B3LYP-D4_bonds_to_the_centre_Å": {"Cl": [2.445, 2.448, 2.47, 2.472, 2.511], "H₂O": [2.161]}, "ωB97M-V_chemical_potential_less_that_with_no_outer_waters_kJ_per_mol": 6.2}], "the_first_cluster's_B3LYP-D4_atoms_Å": "Sn 0.000 0.000 0.000; Cl -1.652 -0.344 -1.807; Cl -1.918 0.247 1.601; Cl 1.827 -0.409 -1.573; Cl 0.062 2.426 -0.318; Cl 1.586 0.084 1.892; O -0.049 -2.127 0.374; H -0.084 -2.448 1.347; H -0.732 -2.682 -0.125; O -3.664 -2.453 0.901; H -4.589 -2.204 0.644; H -3.207 -1.608 1.073; O 0.469 2.559 3.639; H -0.445 2.754 3.380; H 0.757 1.861 3.016; O 2.068 4.812 3.155; H 1.510 4.025 3.346; H 2.513 5.005 3.993; O -0.173 -3.062 2.780; H -1.057 -3.509 2.817; H -0.261 -2.331 3.432; O -2.990 -2.585 5.307; H -2.285 -1.932 5.075; H -3.803 -2.064 5.381; O -6.139 -1.631 0.151; H -6.858 -1.944 0.722; H -6.061 -0.660 0.340; O -5.787 1.031 0.649; H -5.433 1.135 1.545; H -5.074 1.371 0.053; O -0.938 -0.973 4.465; H -1.221 -0.455 3.688; H -0.438 -0.333 5.032; O -1.877 -3.654 -0.726; H -2.038 -3.437 -1.657; H -2.642 -3.265 -0.228; O -2.727 -4.068 2.962; H -3.158 -3.533 2.258; H -2.928 -3.589 3.799; O 0.454 0.913 5.884; H 0.457 1.592 5.170; H -0.058 1.307 6.607; O -3.874 1.957 -1.097; H -3.386 2.708 -0.725; H -3.190 1.278 -1.257"}], "run_times": ["a search by a learned potential (OrbMol-v2, with a cheap continuum), with single points by B3LYP-D4 in C-PCM water in PySCF, 3 runs (3 to 14 atoms): 18 to 89 s each on 8 vCPUs (AMD EPYC, Intel Xeon).", "relaxation of the likeliest forms by B3LYP-D4 in C-PCM water, in PySCF, 3 runs (9 to 14 atoms): 121 to 363 s each on 8 vCPUs (AMD EPYC).", "a search by a learned potential (OrbMol-v2, with a cheap continuum), with single points and forces by B3LYP-D4 in C-PCM water in PySCF, 2 runs (9 to 11 atoms): 71 to 95 s each on 8 vCPUs (AMD EPYC).", "relaxation of the likeliest forms by B3LYP-D4 in C-PCM water, in PySCF (3 atoms): 17 s on 4 vCPUs (AMD EPYC).", "vibrations by B3LYP-D4 in C-PCM water, in PySCF, 2 runs (3 to 6 atoms): 5 to 132 s each on 4 vCPUs (AMD EPYC).", "def2-TZVPD single points in PySCF, in four functionals in SMD water, and in ωB97M-V also in C-PCM and a vacuum, 10 runs (1 to 11 atoms): 9 to 296 s each on 4 vCPUs (AMD EPYC, Intel Xeon).", "vibrations by B3LYP-D4 in C-PCM water, in PySCF, 3 runs (9 to 11 atoms): 98 to 180 s each on 16 vCPUs (AMD EPYC).", "a search of outer waters by a learned potential (OrbMol-v2, with a cheap continuum), 5 runs (37 to 47 atoms): 383 to 544 s each on 32 vCPUs (AMD EPYC, Intel Xeon).", "relaxation with outer waters by B3LYP-D4 in C-PCM water, in PySCF, 5 runs (37 to 47 atoms): 310 to 1,200 s each on 16 vCPUs (AMD EPYC, Intel Xeon).", "vibrations with outer waters by B3LYP-D4 in C-PCM water, in PySCF, 7 runs (37 to 47 atoms): 642 to 1,908 s each on 32 vCPUs (AMD EPYC).", "def2-TZVPD single points in PySCF, in three functionals in SMD water, 2 runs (45 to 47 atoms): 971 to 1,655 s each on 16 vCPUs (Intel Xeon).", "single point by B3LYP-D4 in C-PCM water, in PySCF (1 atoms): 11 s on 4 vCPUs (AMD EPYC).", "def2-TZVPD single points in PySCF, in three functionals in SMD water, 3 runs (37 atoms): 535 to 639 s each on 8 vCPUs (AMD EPYC, Intel Xeon)."]}